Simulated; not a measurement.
{"formula": "Ca2Ir5InB2", "space_group": "P4/mbm", "property": "orbital make-up of the electronic states", "method": {"name": "r²SCAN, with Löwdin's projections of the states", "program": "our DFT code", "known_error": "In our tests on 61 crystals, our DFT code and VASP agreed within 0.05 eV on a centre and 1 point on a share nine times in ten, but another choice of orbitals often changes a share by 10 to 60% of itself, and typically moves a centre by 0.1 eV, or by 0.3 for an early metal's d and 0.7 for a metal's p."}, "notes": ["Our DFT code projects the states on free atoms' orbitals, made orthogonal by Löwdin's method, and our own script averages over energy, so counts and shares are approximate.", "A shell's centre is the mean energy of the middle 80% of its filled states, over all its element's atoms, and its marks are the means around their 10% and 90% points. Its count includes its share of the bonds, so a formally empty shell has one too.", "Energies are from the Fermi level, and states are counted down to −12 eV, or −17 for In 5s, In 5p and B 2p. A shell may have gaps between its marks, so its centre is a mean and needn't be a level. Weight in a distant band can pull a mark far out, and the centre too.", "Densities of states are of both spins, and are converged to about 5%, except beside narrow peaks and in dips. Those at the Fermi level are averaged over about 0.1 eV, so beside a steep edge they take in its tail.", "The rest of the states lies in shells that aren't named, such as most elements' outer s, or in no orbital, as between the atoms. Most metals' empty p shells aren't projected on, so their neighbours' counts and shares take in part of that weight.", "The empty d shell of Ca is projected on for the shares, and not for the counts.", "The d shell of Ca is wide enough to take in part of the neighbours' states, so its weight at the Fermi level can be too high.", "These states are calculated without spin–orbit coupling, which would split In 5p and Ir 5d."], "structure": {"cell": {"a": 9.9, "c": 3.012}, "sites": [["Ca", "4g", 0.1783, 0.6783, 0], ["Ir", "2c", 0, 0.5, 0.5], ["Ir", "8j", 0.0685, 0.2283, 0.5], ["In", "2a", 0, 0, 0], ["B", "4g", 0.3797, 0.8797, 0]], "relaxed_in": "r²SCAN", "starting_structure": "a calculated one from the Alexandria database"}, "values": {"filled_shells": {"Ir 5d": {"electrons_per_atom": 8.1, "centre_eV": -2.79, "lower_mark_eV": -5.6, "upper_mark_eV": -1.0}, "In 5s": {"electrons_per_atom": 1.1, "centre_eV": -6.68, "lower_mark_eV": -8.7, "upper_mark_eV": -3.4}, "In 5p": {"electrons_per_atom": 2.5, "centre_eV": -3.52, "lower_mark_eV": -7.1, "upper_mark_eV": -0.9}, "B 2p": {"electrons_per_atom": 2.6, "centre_eV": -4.73, "lower_mark_eV": -7.1, "upper_mark_eV": -1.4}}, "states_at_the_fermi_level_per_eV_per_atom": 0.25, "mean_states_per_eV_per_atom_in_ranges_from_the_fermi_level": {"−1.5 to 0 eV": 0.75, "−0.3 to 0 eV": 0.25, "0 to 0.3 eV": 0.22, "0 to 1.5 eV": 0.25}, "shares_at_the_fermi_level_percent": {"Ir 5d": 59, "Ca 3d": 9, "B 2p": 8, "In 5p": 7, "the rest": 17}, "states_at_the_fermi_level_per_eV_per_atom_of_its_element": {"Ca 3d": 0.12, "Ir 5d": 0.29, "In 5s": 0.01, "In 5p": 0.17, "B 2p": 0.1}}, "ground_state": {"method": "r²SCAN", "program": "our DFT code", "energy_above_hull_meV_per_atom": 70, "magnetic_order": "none"}, "notes_on_the_results": {"notes": ["Within 1.5 eV of the Fermi level the density of states, per eV and atom and averaged over about 0.1 eV, is highest (1.44) at the lower end of that range. Within 1.5 eV of the Fermi level it is lowest (0.19) at +0.65 eV."]}, "run_times": {"this_property": ["Our DFT code, r²SCAN single point with density of states, 2 runs (20 atoms, 192 k-points, 1,078-point k-mesh for the density of states): 72 to 86 s each on 16 vCPUs (Intel Xeon).", "Of these, the runs added for the analysis of the shells (methods run: r²SCAN) used 23 vCPU-minutes.", "Of these, the runs added for the analysis of the Fermi level (methods run: r²SCAN) used 19 vCPU-minutes.", "A calculation may also rest on runs that weren't added for it."]}}